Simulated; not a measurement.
{"molecule": "BH(NH3)", "what": "The cross section and rate for the ionisation of amminehydridoboron by electrons, with its polarisability, in the gas", "formula": "H4BN", "ligands": {"NH3": "ammine"}, "about": "Each species is calculated as one molecule in vacuum, in its lowest form found. Molecules are chosen to fill series, and some have never been made.", "series": ["The ions of MH(NH3), in the gas", "The ions of B(NH3)X, in the gas", "The ions of BHL (L neutral), in the gas", "The ions of BHₙ(NH3), in the gas"], "method": {"structure": "The lowest form found of the neutral, a singlet, from starts that the learned potential OrbMol-v2 proposed. It was relaxed in ωB97X-D3(BJ), in PySCF.", "cross_section": "The binary-encounter-Bethe (BEB) model of Kim and Rudd (Phys. Rev. A 50, 3954), a formula with no fitted constant, on the binding and kinetic energies of Hartree–Fock orbitals from PySCF 2.15.1. Those are in def2-TZVP. The level with the largest share (100%) of the orbital that ωB97X-D3(BJ)'s ion lacks is moved to ωB97M-V's vertical ionisation energy, as is any that lies above that, and the others keep Hartree–Fock's energies, which are often too deep. The rates depend strongly on those levels, so they're rougher than the peak. It's the total over all the ions that a collision gives, but leaves out excitation followed by autoionisation. Orbitals of like energies are listed together.", "on_G₀W₀'s_levels": "The same sum, on ωB97X-D3(BJ)'s orbitals in that basis, with their binding energies from PySCF's G₀W₀ (density-fitted, by analytic continuation), and with no level moved. Each estimates a band of the photoelectron spectrum, without spin–orbit coupling, though beyond about 20 eV a real band often breaks up into satellites. Levels that DFT puts deeper than 40 eV only keep DFT's energies, and are marked so. A level's make-up is Löwdin's, in the free atoms' orbitals.", "dipole_and_polarisability": "ωB97M-V without its VV10 term, in PySCF, with all electrons in x2c-TZVPPall and diffuse functions. The polarisability is the electronic part alone, from the dipole in small static fields."}, "checks_against_measurements": ["On 13 measured peak cross sections of main-group molecules (etchants, CO2 and halides of Si, Ga, Ge and Sn), BEB on Hartree–Fock's levels is off by a mean of 1.54 Å² (20.6%), and it misses the limits that were set beforehand (20% in values, 50% in their differences, and 85% of those with the right sign). Its mean signed error is -9.8%, and its largest is 3.71 Å². Its differences between related molecules are 38% off, and 10 of the 11 that are clearly not zero have the right sign. On those 13, BEB on G₀W₀'s levels is off by 22.7%, and misses the limits too. On 7 more (alcohols, oxides of nitrogen and C2H2), which are too few to judge, the two are off by 12.5% and 20.6%, or 16.1% and 19.5% with a rough value for SiMe4.", "The rates, and the cross sections away from the peak, aren't checked.", "On 240 measured photoelectron bands up to 20 eV, of 50 small closed-shell molecules with no metal (matched in order), G₀W₀ is off by a mean of 0.24 eV (1.6%) and at most 1.0 eV, which passes the limit of 3% that was set beforehand. On 58 measured first bands of closed shells, many with heavy atoms, G₀W₀ is off by a mean of 0.15 eV (1.3%) and at most 0.5 eV, which passes the limit of 3% that was set beforehand. Radicals' aren't checked.", "On 16 measured polarisabilities (of hydrides, halides, three metallocenes and OsO4), ωB97M-V is off by a mean of 0.31 Å³ (3.6%), which passes the limit of 6% that was set beforehand, as do its trends. It had no case like this one, so this counts as unchecked."], "doubts": ["Some of these results are doubtful; see the notes after them."], "vertical_ionisation_energy_eV": {"ωB97M-V": 6.61, "PBE0-D3(BJ)": 6.38, "r²SCAN-D4": 6.52, "B2GP-PLYP-D3(BJ)": 6.39, "CCSD(T)": 6.54}, "Hartree–Fock_orbitals_[binding_eV,kinetic_eV,electrons]": [[6.6, 21.4, 2, "moved to the ionisation energy"], [13.3, 28.4, 2], [18.8, 35.1, 2], [20.1, 36.2, 4], [34.3, 49.6, 2], [206.5, 297.1, 2], [426.0, 601.8, 2]], "BEB_cross_section_Å²": {"8 eV": 0.645, "10 eV": 1.51, "12 eV": 2.2, "15 eV": 3.05, "20 eV": 4.13, "30 eV": 5.73, "50 eV": 6.72, "70 eV": 6.7, "100 eV": 6.24, "200 eV": 4.69, "500 eV": 2.66, "1000 eV": 1.59}, "its_peak": {"eV": 58, "Å²": 6.77}, "BEB_rate_coefficient_for_Maxwellian_electrons_m³_per_s": {"kT = 2 eV": {"value": 1.5e-15, "with_the_methods'_highest_and_lowest_ionisation_energies": [1.5e-15, 1.8e-15]}, "kT = 3 eV": {"value": 6.2e-15, "with_the_methods'_highest_and_lowest_ionisation_energies": [6.2e-15, 7.1e-15]}, "kT = 5 eV": {"value": 2.2e-14, "with_the_methods'_highest_and_lowest_ionisation_energies": [2.2e-14, 2.4e-14]}, "kT = 10 eV": {"value": 7.1e-14, "with_the_methods'_highest_and_lowest_ionisation_energies": [7.1e-14, 7.5e-14]}}, "on_G₀W₀'s_levels": {"G₀W₀_levels_[binding_eV,kinetic_eV,electrons,make-up]": [[6.6, 22.4, 2, "55% B 2p, 34% B 2s"], [12.7, 29.2, 2, "42% H 1s, 22% B 2p"], [17.5, 35.8, 2, "59% N 2p, 23% B 2s"], [19.2, 37.0, 4, "66% N 2p, 30% H 1s"], [30.5, 50.4, 2, "60% N 2s, 31% H 1s"], [186.2, 296.5, 2, "100% B 1s", "DFT's"], [394.7, 601.3, 2, "100% N 1s", "DFT's"]], "BEB_cross_section_Å²": {"8 eV": 0.666, "10 eV": 1.52, "12 eV": 2.2, "15 eV": 3.1, "20 eV": 4.28, "30 eV": 5.97, "50 eV": 7.03, "70 eV": 7.02, "100 eV": 6.54, "200 eV": 4.91, "500 eV": 2.78, "1000 eV": 1.67}, "its_peak": {"eV": 58, "Å²": 7.09}, "BEB_rate_coefficient_for_Maxwellian_electrons_m³_per_s": {"kT = 2 eV": 1.6e-15, "kT = 3 eV": 6.3e-15, "kT = 5 eV": 2.3e-14, "kT = 10 eV": 7.3e-14}, "agreement": "Its first level, at 6.55 eV, is 1% below ωB97M-V's vertical ionisation energy. Its peak is 5% above that on Hartree–Fock's levels, and its rate at kT = 3 eV is 2% above theirs."}, "in_ωB97M-V": {"dipole_moment_D": 6.26, "mean_polarisability_Å³": 7.3}, "atoms_in_ωB97X-D3(BJ)_Å": "B 0.000 0.000 0.000; H 0.427 -0.997 -0.578; N 1.304 0.255 1.027; H 1.400 -0.541 1.660; H 2.181 0.342 0.511; H 1.168 1.092 1.583", "notes_on_the_results": {"doubts": ["The methods disagree on the spin of BH(NH3): the triplet is lower in PBE0-D3(BJ), by up to 0.04 eV. The relaxed BH(NH3) is taken as the singlet in every method.", "In the reference determinant of CCSD(T), BH(NH3) is a mixture of spins (⟨S²⟩ is 0.42, against 0.00 for a pure singlet), which makes CCSD(T) less sure."]}, "run_times": ["ωB97X-D3(BJ) relaxations of a neutral species, with its vibrations, and its single points in four functionals and with spin–orbit coupling, and its ions at that structure, its Hartree–Fock orbitals and its dipole in small fields, in PySCF (6 atoms): 182 s on 4 vCPUs (AMD EPYC).", "a repeat of a neutral's Hartree–Fock orbitals, in PySCF (6 atoms): 13 s on 16 vCPUs (AMD EPYC).", "ωB97X-D3(BJ) single points of a neutral and its cation, with the neutral's Hartree–Fock orbitals and G0W0 levels, in PySCF (6 atoms): 19 s on 4 vCPUs (AMD EPYC)."]}